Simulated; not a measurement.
{"molecule": "Nb(O)Me2", "what": "How dimethyloxoniobium ionises, takes up an electron and breaks into ions, in the gas", "formula": "C2H6NbO", "ligands": {"Me": "methyl"}, "about": "Each species is calculated as one molecule in vacuum, in its lowest form found. Molecules are chosen to fill series, and some have never been made.", "series": ["The ions of M(O)Me2, in the gas", "The ions of Nb(O)X2, in the gas", "The ions of Nb(O)Meₙ, in the gas", "Ions by the loss of O from M(O)Me2, in the gas", "Ions by the loss of O from Nb(O)X2, in the gas", "Ions by the loss of O from Nb(O)Meₙ, in the gas", "Ions by the loss of Me from M(O)Me2, in the gas", "Ions by the loss of X from Nb(O)X2, in the gas", "Ions by the loss of Me from Nb(O)Meₙ, in the gas"], "method": {"program": "PySCF 2.15.1, with density fitting. Our own code converges most of its orbitals, by direct minimisation, moves the atoms, and does some of its sums in a faster order.", "structures": "Relaxed in ωB97X-D3(BJ) and def2-TZVP (def2-SVP on C and H past 12 atoms), with core potentials beyond Kr, and with diffuse s and p functions for an anion. Differences of its forces gave the harmonic vibrations. Hirshfeld's charges and spins rest on spherical, spin-restricted Hartree–Fock atoms in their ground configurations, with fractional fillings.", "search": "A neutral's shapes, conformers and spins were searched with the learned potential OrbMol-v2, and then with DFT. Each ion was relaxed in its likely spins, first in def2-SVP, from the neutral's structure, from forms that the potential proposed and, with up to 8 atoms, from stretched and bent ones. It's the lowest form that any start reached, even if its bonds changed. Other isomers weren't searched for, and may lie lower.", "energies": "Differences of single points on those structures, with all electrons and scalar relativity (X2C), in x2c-TZVPPall with diffuse s, p and d functions (on H, x2c-TZVPall with a diffuse s). Each electronic state is the lowest found in ωB97X-D3(BJ), and the other methods start from it. Open shells are unrestricted, and so is a singlet where that was found to lower it. The main method is ωB97M-V, whose VV10 term is added after convergence, and B2GP-PLYP is a double hybrid. Each species has the spin that is lowest in ωB97M-V, unless all three other functionals put another lower. PBE0, and r²SCAN more so, tend to spread a hole or an extra electron too widely, which makes such ions too stable. An anion counts only if it holds its electron, in ωB97M-V and at its own structure, since the energy of one that doesn't depends on the basis.", "CCSD(T)": "On BHandHLYP's determinant of the same state, in x2c-QZVPPall with diffuse s to f functions (on H, x2c-TZVPPall with diffuse s and p). The empty orbitals are cut to the natural ones with fillings over about 10⁻⁴, and MP2 adds the rest. The valence is correlated, with the outer core of groups 1 to 12 and the filled d shell of groups 13 and 14. It isn't extrapolated to a complete basis.", "shared_terms": "Every method's value includes the same spin–orbit shift, from two-component X2C with Boettger's screening, in a split-valence basis, with 30% exact and 70% non-collinear Slater exchange, whose spin part is scaled where a transition metal's spin would otherwise change. In tests that scaling itself lowered a state by up to 0.14 eV (2% of an ionisation energy), and which states had it isn't recorded. The shift can also miss much of a degenerate level's lowering, which matters most in small radicals of heavy metals. Adiabatic values and thresholds are for 0 K, with the same unscaled zero-point energies. Vertical ones have none. An affinity is positive where the anion lies below the neutral.", "neutrals_whose_search_was_refined_in_PBE0-D3(BJ)_in_dft": ["Nb(O)Me2", "CH3"]}, "checks_against_measurements": ["On 24 measured vertical ionisation energies of transition metals' compounds (d⁰ and d¹⁰ halides and oxides, metallocenes and two carbonyls), ωB97M-V is off by a mean of 0.22 eV (2.3%), which passes the limit of 5% that was set beforehand, as do its trends. It had no case like this one, so this counts as unchecked.", "On 23 measured adiabatic ionisation energies of transition metals' compounds (small oxides, carbonyls, Cp compounds and three monofluorides), ωB97M-V is off by a mean of 0.22 eV (2.9%), which passes the limit of 5% that was set beforehand, as do its trends. It had no case like this one, so this counts as unchecked.", "On 36 measured adiabatic electron affinities of transition metals' compounds (mostly oxides and carbonyls, with only two halides), ωB97M-V is off by a mean of 0.20 eV (9.8%), which passes the limit of 12% that was set beforehand, as do its trends. It had no case like this one, so this counts as unchecked.", "On 14 measured vertical detachment energies (two thirds of them of metal halides' closed-shell anions), ωB97M-V is off by a mean of 0.13 eV (2.7%), but that is too few to judge. It gave no value for 1 more. Its mean signed error is -2.0%, and its largest is 0.22 eV. Its differences between related molecules are 17% off, and 5 of the 5 that are clearly not zero have the right sign. The other methods' mean errors are PBE0-D3(BJ) 11.1% on 14, r²SCAN-D4 15.0% on 14, B2GP-PLYP-D3(BJ) 5.4% on 14, CCSD(T) 1.2% on 14.", "On 16 measured thresholds of dissociative ionisation (of halomethanes, three hydrides and three carbonyls), ωB97M-V is off by a mean of 0.25 eV (2.1%), which passes the limit of 3% that was set beforehand, as do its trends. It had no case like this one, so this counts as unchecked.", "Vertical affinities and the other thresholds have no check of their own."], "check_of_the_search": "120 of these molecules, of up to 25 atoms, were drawn at random and calculated again from other starts, with twice the search. Of 63 main-group ones, 59 kept their ionisation energies and adiabatic affinity within 0.05 eV (about 0.5% of an ionisation energy), and in 1 a value changed by over 0.2 eV or only one search found the ion. Of 57 with a transition metal, 54 kept their ionisation energies and adiabatic affinity within 0.05 eV (about 0.5% of an ionisation energy), and in none a value changed by over 0.2 eV or only one search found the ion.", "check_in_a_second_code": "Psi4 1.11 repeated ωB97M-V's single points for 56 small molecules drawn at random, from its own first guess and with no search for the electronic state. Of 99 adiabatic ionisation energies and affinities, 88 agree within 0.02 eV (about 0.2% of an ionisation energy, or 1% of an affinity), and 9 differ by over 0.1 eV. In 8 of those Psi4's total energies are the higher, as they would be if it stopped in a higher state. The median difference is 0.3 meV. ", "doubts": ["Some of these results are doubtful; see the notes after them."], "ionisation": {"vertical_ionisation_energy": {"eV": {"ωB97M-V": 7.61, "PBE0-D3(BJ)": 7.59, "r²SCAN-D4": 7.52, "B2GP-PLYP-D3(BJ)": 7.47, "CCSD(T)": 7.55}, "agreement": "They agree on its sign, and span 0.14 eV (2% of ωB97M-V's).", "of_which_eV": {"spin–orbit": 0.0}}, "adiabatic_ionisation_energy": {"eV": {"ωB97M-V": 7.37, "PBE0-D3(BJ)": 7.33, "r²SCAN-D4": 7.29, "B2GP-PLYP-D3(BJ)": 7.24, "CCSD(T)": 7.33}, "agreement": "They agree on its sign, and span 0.13 eV (2% of ωB97M-V's).", "of_which_eV": {"zero-point": 0.02, "spin–orbit": 0.0}}, "the_ion's_relaxation_from_the_neutral's_structure_in_ωB97M-V_eV": -0.26, "the_orbital_that_is_emptied_in_ωB97M-V": {"percent_on": {"Nb 4d": 70, "Nb 5s": 18, "beyond the free atoms' filled and partly filled shells": 5}, "rms_radius_Å": 1.5, "without_that_electron_it_is_a": "singlet"}}, "attachment": {"vertical_electron_affinity": {"eV": {"ωB97M-V": 0.79, "PBE0-D3(BJ)": 0.67, "r²SCAN-D4": 0.63, "B2GP-PLYP-D3(BJ)": 0.77, "CCSD(T)": 0.92}, "agreement": "They agree on its sign, and span 0.29 eV (37% of ωB97M-V's).", "of_which_eV": {"spin–orbit": 0.0}}, "adiabatic_electron_affinity": {"eV": {"ωB97M-V": 1.04, "PBE0-D3(BJ)": 0.99, "r²SCAN-D4": 0.9, "B2GP-PLYP-D3(BJ)": 0.91, "CCSD(T)": 1.03}, "agreement": "They agree on its sign, and span 0.14 eV (13% of ωB97M-V's).", "of_which_eV": {"zero-point": 0.06, "spin–orbit": 0.0}}, "anion's_vertical_detachment_energy": {"eV": {"ωB97M-V": 1.48, "PBE0-D3(BJ)": 1.51, "r²SCAN-D4": 1.42, "B2GP-PLYP-D3(BJ)": 1.35, "CCSD(T)": 1.44}, "agreement": "They agree on its sign, and span 0.16 eV (11% of ωB97M-V's).", "of_which_eV": {"spin–orbit": 0.0}}, "the_ion's_relaxation_from_the_neutral's_structure_in_ωB97M-V_eV": -0.19, "the_extra_electron's_orbital_in_the_relaxed_anion_in_ωB97M-V": {"percent_on": {"Nb 4d": 94, "H 1s": 4}, "rms_radius_Å": 1.4, "without_that_electron_it_is_a": "doublet"}}, "breaking": {"a_threshold_is": "The least energy that an electron has to bring, for two parts at rest in their lowest forms. An ion can appear later than that, since no barrier or rate of breaking is calculated, and attachment happens only at the molecule's resonances, which aren't calculated either. A negative threshold means that the step gives out energy. To break a bond into neutrals or an ion pair, an electron usually has to excite the molecule first, which can take several eV more than the energy given. Only the breaks that are listed were calculated, and another, such as one within a ligand or the loss of H2 or HX, may need less.", "breaks": [{"parts": [{"species": "NbMe2", "name": "dimethylniobium", "spins": {"NbMe2": "quartet", "NbMe2⁺": "triplet", "NbMe2⁻": "quintet"}, "in_ωB97M-V_eV": {"adiabatic ionisation energy": 6.64, "adiabatic electron affinity": 0.58}}, {"species": "O", "name": "oxygen atom", "spins": {"O": "triplet", "O⁺": "quartet", "O⁻": "doublet"}, "in_ωB97M-V_eV": {"adiabatic ionisation energy": 13.79, "adiabatic electron affinity": 1.47}}], "thresholds": [{"bond dissociation energy at 0 K": "Nb(O)Me2 → NbMe2 + O", "eV": {"ωB97M-V": 7.66, "PBE0-D3(BJ)": 7.53, "r²SCAN-D4": 7.84, "B2GP-PLYP-D3(BJ)": 7.96, "CCSD(T)": 7.93}, "agreement": "They agree on its sign, and span 0.43 eV (6% of ωB97M-V's).", "of_which_eV": {"zero-point": -0.13, "spin–orbit": 0.0}}, {"dissociative ionisation": "e⁻ + Nb(O)Me2 → NbMe2⁺ + O + 2 e⁻", "eV": {"ωB97M-V": 14.3, "PBE0-D3(BJ)": 14.2, "r²SCAN-D4": 14.47, "B2GP-PLYP-D3(BJ)": 14.55, "CCSD(T)": 14.62}, "agreement": "They agree on its sign, and span 0.42 eV (3% of ωB97M-V's).", "of_which_eV": {"zero-point": -0.11, "spin–orbit": 0.0}, "dissociation_energy_of_Nb(O)Me2⁺_into_these_in_ωB97M-V_eV": 6.93}, {"dissociative ionisation": "e⁻ + Nb(O)Me2 → NbMe2 + O⁺ + 2 e⁻", "eV": {"ωB97M-V": 21.45, "PBE0-D3(BJ)": 21.36, "r²SCAN-D4": 21.53, "B2GP-PLYP-D3(BJ)": 21.61, "CCSD(T)": 21.43}, "agreement": "They agree on its sign, and span 0.25 eV (1% of ωB97M-V's).", "of_which_eV": {"zero-point": -0.13, "spin–orbit": 0.0}, "dissociation_energy_of_Nb(O)Me2⁺_into_these_in_ωB97M-V_eV": 14.08}, {"dissociative attachment": "e⁻ + Nb(O)Me2 → NbMe2⁻ + O", "eV": {"ωB97M-V": 7.08, "PBE0-D3(BJ)": 6.88, "r²SCAN-D4": 7.14, "B2GP-PLYP-D3(BJ)": 7.43, "CCSD(T)": 7.27}, "agreement": "They agree on its sign, and span 0.55 eV (8% of ωB97M-V's).", "of_which_eV": {"zero-point": -0.15, "spin–orbit": 0.0}, "dissociation_energy_of_Nb(O)Me2⁻_into_these_in_ωB97M-V_eV": 8.12}, {"dissociative attachment": "e⁻ + Nb(O)Me2 → NbMe2 + O⁻", "eV": {"ωB97M-V": 6.19, "PBE0-D3(BJ)": 6.17, "r²SCAN-D4": 6.35, "B2GP-PLYP-D3(BJ)": 6.59, "CCSD(T)": 6.53}, "agreement": "They agree on its sign, and span 0.42 eV (7% of ωB97M-V's).", "of_which_eV": {"zero-point": -0.13, "spin–orbit": 0.0}, "dissociation_energy_of_Nb(O)Me2⁻_into_these_in_ωB97M-V_eV": 7.23}, {"ion pair": "e⁻ + Nb(O)Me2 → NbMe2⁺ + O⁻ + e⁻", "eV": {"ωB97M-V": 12.83, "PBE0-D3(BJ)": 12.83, "r²SCAN-D4": 12.98, "B2GP-PLYP-D3(BJ)": 13.18, "CCSD(T)": 13.23}, "agreement": "They agree on its sign, and span 0.40 eV (3% of ωB97M-V's).", "of_which_eV": {"zero-point": -0.11, "spin–orbit": 0.0}}]}, {"parts": [{"species": "Nb(O)Me", "name": "methyloxoniobium", "spins": {"Nb(O)Me": "triplet", "Nb(O)Me⁺": "doublet", "Nb(O)Me⁻": "quartet"}, "in_ωB97M-V_eV": {"adiabatic ionisation energy": 7.23, "adiabatic electron affinity": 0.99}}, {"species": "CH3", "name": "methyl radical", "spins": {"CH3": "doublet", "CH3⁺": "singlet", "CH3⁻": "singlet"}, "in_ωB97M-V_eV": {"adiabatic ionisation energy": 9.74, "adiabatic electron affinity": 0.05}}], "thresholds": [{"bond dissociation energy at 0 K": "Nb(O)Me2 → Nb(O)Me + CH3", "eV": {"ωB97M-V": 3.01, "PBE0-D3(BJ)": 2.91, "r²SCAN-D4": 2.85, "B2GP-PLYP-D3(BJ)": 2.97, "CCSD(T)": 3.0}, "agreement": "They agree on its sign, and span 0.16 eV (5% of ωB97M-V's).", "of_which_eV": {"zero-point": -0.13, "spin–orbit": 0.0}}, {"dissociative ionisation": "e⁻ + Nb(O)Me2 → Nb(O)Me⁺ + CH3 + 2 e⁻", "eV": {"ωB97M-V": 10.24, "PBE0-D3(BJ)": 10.24, "r²SCAN-D4": 10.22, "B2GP-PLYP-D3(BJ)": 10.21, "CCSD(T)": 10.31}, "agreement": "They agree on its sign, and span 0.10 eV (1% of ωB97M-V's).", "of_which_eV": {"zero-point": -0.13, "spin–orbit": -0.01}, "dissociation_energy_of_Nb(O)Me2⁺_into_these_in_ωB97M-V_eV": 2.87}, {"dissociative ionisation": "e⁻ + Nb(O)Me2 → Nb(O)Me + CH3⁺ + 2 e⁻", "eV": {"ωB97M-V": 12.74, "PBE0-D3(BJ)": 12.9, "r²SCAN-D4": 13.0, "B2GP-PLYP-D3(BJ)": 12.74, "CCSD(T)": 12.81}, "agreement": "They agree on its sign, and span 0.26 eV (2% of ωB97M-V's).", "of_which_eV": {"zero-point": -0.09, "spin–orbit": 0.0}, "dissociation_energy_of_Nb(O)Me2⁺_into_these_in_ωB97M-V_eV": 5.37}, {"dissociative attachment": "e⁻ + Nb(O)Me2 → Nb(O)Me⁻ + CH3", "eV": {"ωB97M-V": 2.01, "PBE0-D3(BJ)": 1.92, "r²SCAN-D4": 1.89, "B2GP-PLYP-D3(BJ)": 2.08, "CCSD(T)": 1.97}, "agreement": "They agree on its sign, and span 0.19 eV (9% of ωB97M-V's).", "of_which_eV": {"zero-point": -0.17, "spin–orbit": 0.0}, "dissociation_energy_of_Nb(O)Me2⁻_into_these_in_ωB97M-V_eV": 3.05}, {"dissociative attachment": "e⁻ + Nb(O)Me2 → Nb(O)Me + CH3⁻", "eV": {"ωB97M-V": 2.95, "PBE0-D3(BJ)": 2.98, "r²SCAN-D4": 2.98, "B2GP-PLYP-D3(BJ)": 3.02, "CCSD(T)": 2.95}, "agreement": "They agree on its sign, and span 0.07 eV (2% of ωB97M-V's).", "of_which_eV": {"zero-point": -0.16, "spin–orbit": 0.0}, "dissociation_energy_of_Nb(O)Me2⁻_into_these_in_ωB97M-V_eV": 3.99}, {"ion pair": "e⁻ + Nb(O)Me2 → Nb(O)Me⁺ + CH3⁻ + e⁻", "eV": {"ωB97M-V": 10.18, "PBE0-D3(BJ)": 10.31, "r²SCAN-D4": 10.35, "B2GP-PLYP-D3(BJ)": 10.25, "CCSD(T)": 10.26}, "agreement": "They agree on its sign, and span 0.17 eV (2% of ωB97M-V's).", "of_which_eV": {"zero-point": -0.16, "spin–orbit": -0.01}}]}], "notes": ["In ωB97M-V the lowest dissociative ionisation here is e⁻ + Nb(O)Me2 → Nb(O)Me⁺ + CH3 + 2 e⁻, at 10.24 eV. It's the lowest in the other methods too.", "In ωB97M-V the lowest dissociative attachment here is e⁻ + Nb(O)Me2 → Nb(O)Me⁻ + CH3, at 2.01 eV. It's the lowest in the other methods too."]}, "structures": [{"species": "Nb(O)Me2", "spin": "doublet", "⟨S²⟩_in_ωB97M-V": 0.75, "in_ωB97X-D3(BJ)": {"parts": [{"part": "Nb", "count": 1, "Hirshfeld_charge_e": 0.79, "Hirshfeld_spin": 0.96}, {"part": "O", "count": 1, "distances_Å": {"Nb–O": 1.684}, "Hirshfeld_charge_e": -0.41, "Hirshfeld_spin": -0.01}, {"part": "Me", "count": 2, "distances_Å": {"Nb–C": 2.153}, "Hirshfeld_charge_e": -0.19, "Hirshfeld_spin": 0.02}], "angles_degrees": {"C–Nb–C": [116], "C–Nb–O": [110]}, "zero_point_energy_eV": 1.951, "atoms_Å": "Nb 0.000 0.000 0.000; O -0.487 -0.843 1.375; C 2.149 0.104 -0.069; H 2.651 -0.142 0.867; H 2.513 1.075 -0.424; H 2.447 -0.652 -0.818; C -1.030 1.888 -0.104; H -1.522 2.195 0.820; H -0.384 2.702 -0.450; H -1.815 1.743 -0.869"}}, {"species": "Nb(O)Me2⁺", "spin": "singlet", "spins_relaxed": ["singlet", "triplet"], "starts_relaxed": {"by the learned potential": 22, "by DFT": 3}, "in_ωB97X-D3(BJ)": {"parts": [{"part": "Nb", "count": 1, "Hirshfeld_charge_e": 1.24}, {"part": "O", "count": 1, "distances_Å": {"Nb–O": 1.651}, "Hirshfeld_charge_e": -0.26}, {"part": "Me", "count": 2, "distances_Å": {"Nb–C": 2.087}, "Hirshfeld_charge_e": 0.01}], "angles_degrees": {"C–Nb–C": [107], "C–Nb–O": [102]}, "zero_point_energy_eV": 1.974, "atoms_Å": "Nb 0.000 0.000 0.000; O 0.026 0.079 1.649; C 2.025 0.174 -0.476; H 2.651 -0.485 0.131; H 2.320 1.210 -0.261; H 2.172 -0.025 -1.545; C -0.914 1.809 -0.503; H -1.858 1.942 0.035; H -0.245 2.628 -0.210; H -1.079 1.848 -1.587"}}, {"species": "Nb(O)Me2⁻", "spin": "triplet", "⟨S²⟩_in_ωB97M-V": 2.01, "spins_relaxed": ["singlet", "triplet"], "electronic_energies_of_other_low_spins_over_this_one_eV": {"singlet": {"ωB97M-V": 0.03, "PBE0-D3(BJ)": 0.17, "r²SCAN-D4": 0.12, "B2GP-PLYP-D3(BJ)": -0.05}}, "starts_relaxed": {"by the learned potential": 36, "by DFT": 4}, "in_ωB97X-D3(BJ)": {"parts": [{"part": "Nb", "count": 1, "Hirshfeld_charge_e": 0.4, "Hirshfeld_spin": 1.84}, {"part": "O", "count": 1, "distances_Å": {"Nb–O": 1.735}, "Hirshfeld_charge_e": -0.56, "Hirshfeld_spin": -0.01}, {"part": "Me", "count": 2, "distances_Å": {"Nb–C": 2.276}, "Hirshfeld_charge_e": -0.42, "Hirshfeld_spin": 0.08}], "angles_degrees": {"C–Nb–C": [119], "C–Nb–O": [120]}, "zero_point_energy_eV": 1.891, "atoms_Å": "Nb 0.000 0.000 0.000; O -0.577 -1.003 1.293; C 2.097 -0.293 -0.836; H 2.606 -1.131 -0.340; H 2.736 0.595 -0.700; H 2.093 -0.516 -1.915; C -1.325 1.634 -0.870; H -2.312 1.642 -0.388; H -0.897 2.642 -0.738; H -1.498 1.506 -1.951"}}], "notes_on_the_results": {"doubts": ["ωB97M-V is 0.40 eV from CCSD(T) for e⁻ + Nb(O)Me2 → NbMe2⁺ + O⁻ + e⁻, so the main value is unsure.", "CCSD(T) is unsure, since its triples move it by 0.70 eV for e⁻ + Nb(O)Me2 → NbMe2 + O⁺ + 2 e⁻ (and over 0.6 eV for 2 more thresholds).", "The methods disagree on the spin of Nb(O)Me2⁻: the singlet is lower in B2GP-PLYP-D3(BJ), by up to 0.05 eV. The relaxed Nb(O)Me2⁻ is taken as the triplet in every method.", "The triplet of NbMe2⁻ lies too close to its quintet to be sure of its spin.", "The doublet of Nb(O)Me⁻ lies too close to its quartet to be sure of its spin."]}, "run_times": ["ωB97X-D3(BJ) relaxations of a neutral species, with its vibrations, and its single points in four functionals and with spin–orbit coupling, and its ions at that structure, its Hartree–Fock orbitals and its dipole in small fields, in PySCF, 5 runs (1 to 10 atoms): 35 to 926 s each on 4 vCPUs (AMD EPYC).", "CCSD(T) in a quadruple-zeta basis, in PySCF, 6 runs (10 atoms): 114 to 642 s each on 16 vCPUs (AMD EPYC).", "search over the ions' shapes, conformers and spins, with the learned potential OrbMol-v2, 4 runs (4 to 10 atoms): 23 to 62 s each on 4 vCPUs (AMD EPYC).", "ωB97X-D3(BJ) relaxations of a cation, with its vibrations, and its single points in four functionals and with spin–orbit coupling, in PySCF, 5 runs (1 to 10 atoms): 7 to 420 s each on 4 vCPUs (AMD EPYC).", "ωB97X-D3(BJ) relaxations of an anion, with its vibrations, and its single points in four functionals and with spin–orbit coupling, in PySCF, 5 runs (1 to 10 atoms): 10 to 811 s each on 4 vCPUs (AMD EPYC).", "search over shapes, conformers and spins, with the learned potential OrbMol-v2, 2 runs (6 to 9 atoms): 16 to 20 s each on 4 vCPUs (AMD EPYC).", "CCSD(T) in a quadruple-zeta basis, in PySCF, 9 runs (6 to 9 atoms): 138 to 809 s each on 8 vCPUs (AMD EPYC, Intel Xeon).", "CCSD(T) in a quadruple-zeta basis, in PySCF, 6 runs (1 to 4 atoms): 5 to 14 s each on 4 vCPUs (AMD EPYC)."]}